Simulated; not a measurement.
{"formula": "La3AgO6", "space_group": "P2/m", "property": "point defect", "of": {"defect": "O vacancy", "site": ["O", "2l", 0.5, 0.2538, 0.5]}, "method": {"name": "r²SCAN supercell at one k-point, searched from several starting structures in PBEsol, corrected for its size, and set against HSE06's band edges", "program": "VASP 6.6.1, with our DFT code for the band edges and the permittivity, and pydefect 0.10.1 for the correction", "known_error": "Seven anion vacancies' levels were 0.6 eV from measured ones on average; formation energies were 0.5 eV off for Schottky and Frenkel pairs, nearly all in halides, and a like calculation of neutral oxygen vacancies was 0.8 eV off."}, "notes": ["The remaining notes are on the crystal's structure and ground state.", "In our tests on oxides and fluorides of Cu or Ag that is beyond divalent, the gap in r²SCAN was typically 45 to 65% narrower than HSE06's, which may itself be too wide."], "caution": "Some of these results are doubtful; see the notes after them.", "structure": {"cell": {"a": 3.979, "b": 5.754, "c": 6.978, "beta": 104.16}, "sites": [["Ag", "1a", 0, 0, 0], ["La", "1c", 0, 0, 0.5], ["La", "2n", 0.3854, 0.5, 0.2258], ["O", "2l", 0.5, 0.2538, 0.5], ["O", "4o", 0.1375, 0.2487, 0.8332]], "relaxed_in": "r²SCAN", "starting_structure": "a calculated one, made by putting other elements into a structure from the Materials Project or the Crystallography Open Database and relaxing it with the learned potential PET-OMat"}, "values": {"host_band_gap_eV": 2.47, "stable_charges": [2, 1], "further_charges_may_be_stable": true, "transition_levels": [{"charges": "+2/+1", "above_valence_band_eV": null, "below_conduction_band_eV": null}], "formation_energy_with_fermi_level_at_valence_band_top_eV": {"+2": -1.9, "+1": null}, "formation_energy_with_fermi_level_in_mid_gap_eV": 0.57, "growth_for_these_energies": {"chemical_potentials_from_elements_at_0_K_eV": {"O": -0.55}, "in_equilibrium_with": ["solid La₂AgO₄ (structure by analogy)", "solid La₂O₃ from the Materials Project"]}, "unpaired_electrons": {"+2": 0, "+1": 1}}, "ground_state": {"method": "r²SCAN", "program": "our DFT code", "energy_above_hull_meV_per_atom": 0, "magnetic_order": "none"}, "notes_on_the_results": {"notes": ["Charges from +2 to 0 were calculated, in a supercell of 60 atoms whose images lie 10.5 Å apart. There, at one mean-value k-point, away from Γ, VASP relaxed eight defect structures with PBEsol, and then, with r²SCAN, the best at each charge that the defect held. A relaxation stops, often at its first step in the second functional, once it is predicted to gain under 4 meV more in the first or 8 meV in the second, and that gain is counted. One that runs out of steps may have up to 50 meV left. The size correction (after Kumagai and Oba) uses a static permittivity of 15 to 22 by axis. Of three sites it is on the one that is lowest at a charge of +2, by 0.89 and 0.89 eV in PBEsol. Its other charges were started only there, and on another site its levels may differ.", "Aligned by the mean electrostatic potential, HSE06's valence-band top lies 0.76 eV below r²SCAN's, and its conduction-band bottom 0.32 eV above r²SCAN's, whose gap is 1.39 eV with the supercell's settings. Unless it is said below, a deep level stays put while those edges move, so its depth changes by that edge's shift.", "It isn't known whether the defect can turn negative.", "At a charge of +2, its 4 nearest La (at first 2.33 to 2.47 Å away) move about 0.2 Å outwards, and its nearest O (at first 2.83 Å away) moves about 0.25 Å inwards. At a charge of +1 the defect has the localised electron. 36% of its orbital is on one Ag, with 50% in all on four O nearby. The Ag's 4 bonds to O, of 2.00 to 2.03 Å, lengthen by between 0.10 and 0.14 Å.", "By these energies the crystal can't form from O₂ at 1000 K and 1 bar (−1.10 eV for O), so the growth that needs the least of that gas is taken, whether or not it is the best.", "The following capture's numbers are only for information, and aren't settled, since the energy of one of its two charges isn't. At a charge of +1 the defect can capture a hole from the valence-band top, which frees 1.62 eV. The atoms then move, by 1.7 amu^½ Å in mass-weighted distance, and give 0.72 eV to phonons, so the emission peaks at 0.91 eV. Of that relaxation, 0.21 eV is the correction for the cell's size, mostly for the ions' polarisation beyond it. The motion and its forces are only those within the cell. By the forces that set off that motion, the phonons' mean energy is 52 meV, and so the Huang–Rhys factor is 14. That makes the band 0.45 eV wide at half its height in the cold, and 0.52 eV at 300 K. The two states' parabolas cross 0.29 eV up, which is the classical barrier to capture without light. Any error in HSE06's gap passes into these energies.", "These further numbers aren't settled. A state at a charge of 0 isn't counted, since this method can't put a further, loosely held electron on the same footing as the trapped first one. If it is counted, then by r²SCAN's own states, at +2, +1 and 0, without the trapped one, the metastable (+1/0) lies 0.41 eV below the conduction-band bottom, and (+2/0) lies 0.28 eV below the conduction-band bottom. A carrier in a wide orbital is counted from its band edge there, and moves with it from r²SCAN to HSE06. The energy of so spread an electron depends on the cell. At its one k-point, the perfect crystal's lowest empty level lies 0.31 eV above the conduction-band bottom.", "At a charge of +1 the electron is loosely trapped. In our tests such ones came out up to 1.1 eV deeper than in HSE06, so that charge's energy and levels aren't settled. Whether a charge more negative than +1 is stable isn't known, since that turns on an energy that this method can't give.", "These numbers aren't settled, and are only for information. With the Fermi level at the valence-band top, the formation energy came out at −0.28 eV at a charge of +1 and 2.13 eV or less at 0. A bound isn't a run's energy, but that of the next charge with a weakly bound carrier added. A localised carrier's energy is from an orbital of the distorted cell without it, and moves with its band edge from r²SCAN to HSE06. Counted from the valence-band top, the runs put the level (+2/+1) at 1.62 eV.", "With the Fermi level less than 0.95 eV above the valence-band top its energy is below zero, so it would form until it had pushed the Fermi level back.", "HSE06 often makes so wide a gap too narrow, by a few tenths of an eV or, in the widest, by over 2 eV, so levels may lie further from one edge or both than is given, and one just inside the true gap may be missed. The edges' error also passes into the formation energies of charged states, and of those with a shallow or localised carrier.", "The remaining notes are on the crystal's structure and ground state.", "The crystal's relaxation began in space group P-1 with 10 atoms in the primitive cell, and ended within 0.03 Å of the higher symmetry of space group P2/m."]}, "run_times": {"this_property": ["Our DFT code, r²SCAN single point (10 atoms, 60 k-points): 18 s on 4 vCPUs (Intel Xeon).", "Our DFT code, r²SCAN single point (10 atoms, 256 k-points): 6 s on 16 vCPUs (AMD EPYC).", "Our DFT code, HSE06 single point with band energies (10 atoms, 108 k-points, bands at 4 k-points): 3.4 min on 16 vCPUs (Intel Xeon).", "Our DFT code, r²SCAN single point with band energies (10 atoms, 128 k-points, bands at 4 k-points): 22 s on 4 vCPUs (Intel Xeon).", "Our DFT code, r²SCAN DFPT Γ-point phonons, permittivity and Born charges with their ground state (10 atoms, 90 k-points, further k-points of its own for the field's response): 38 s on 16 vCPUs (AMD EPYC).", "pydefect, finite-size charge corrections, 11 runs: 2 to 4 s each on 4 vCPUs (AMD EPYC), summing to 27 s.", "Its runs, timed or not, include those on the perfect crystal, and any on an element, but not those behind its hull of competing phases."]}}